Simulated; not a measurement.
{"formula": "Cu6Zn3As4S12", "space_group": "R3", "property": "point defect", "of": {"defect": "Al on Zn's site"}, "method": {"name": "r²SCAN supercell at one k-point, searched from several starting structures in PBEsol, corrected for its size, and set against HSE06's band edges", "program": "VASP 6.6.1, with our DFT code for the band edges and the permittivity, and pydefect 0.10.1 for the correction", "known_error": "Twenty donors' levels were 0.15 eV from measured ones on average, but the seven deeper than 0.1 eV were 0.4 off and the worst 1.4; formation energies were 0.5 eV off for Schottky and Frenkel pairs, nearly all in halides, and a like calculation of neutral oxygen vacancies was 0.8 eV off."}, "notes": ["Charges from +1 to −1 were calculated, in a supercell of 50 atoms whose images lie 9.9 Å apart. There, at one mean-value k-point, away from Γ, VASP relaxed eleven defect structures with PBEsol, and then, with r²SCAN, the best at each charge that the defect held. A relaxation stops, often at its first step in the second functional, once it is predicted to gain under 4 meV more in the first or 8 meV in the second, and that gain is counted. One that runs out of steps may have up to 50 meV left. The size correction (after Kumagai and Oba) uses a static permittivity of 12.1 to 12.3 by axis.", "Only the nearest neighbours are listed, so longer bonds may be left out.", "The remaining notes are on the crystal's structure and ground state.", "r²SCAN puts Cu's and Ag's filled d levels too high, so such a compound's gap is typically 0.6 to 1.1 eV too narrow, and can close."], "caution": "Some of these results are doubtful; see the notes after them.", "structure": {"cell": {"a": 13.43, "c": 9.141}, "sites": [["Cu", "9b", 0.037, 0.592, 0], ["Cu", "9b", 0.0526, 0.1674, 0.6776], ["Zn", "9b", 0.1067, 0.3584, 0.9963], ["As", "3a", 0, 0, 0.3121], ["As", "9b", 0.1629, 0.1168, 0.9969], ["S", "9b", 0.0311, 0.5977, 0.7501], ["S", "9b", 0.0453, 0.1694, 0.4274], ["S", "9b", 0.1052, 0.3551, 0.7393], ["S", "9b", 0.1921, 0.1317, 0.7541]], "relaxed_in": "r²SCAN", "starting_structure": "a calculated one from the Materials Cloud three-dimensional crystals database, as copied in the data set Massive Atomic Diversity"}, "values": {"host_band_gap_eV": 1.64, "stable_charges": [1, -1], "further_charges_may_be_stable": true, "transition_levels": [{"charges": "+1/-1", "above_valence_band_eV": 0.92, "below_conduction_band_eV": 0.72}], "formation_energy_with_fermi_level_at_valence_band_top_eV": {"+1": 0.17, "0": 1.09, "-1": 2.0}, "formation_energy_with_fermi_level_in_mid_gap_eV": 0.99, "growth_for_these_energies": {"favours_the_defect": "most", "chemical_potentials_from_elements_at_0_K_eV": {"Al": -2.76, "Zn": -1.63}, "in_equilibrium_with": ["the phases into which the crystal would decompose, in its place", "elemental As", "solid As₄S₄ from the Materials Project", "solid ZnS from the Materials Project", "solid Cu₉As₄S₁₂ (structure by analogy)", "solid CuAlS₂ from the Materials Project"]}}, "ground_state": {"method": "r²SCAN", "program": "our DFT code", "energy_above_hull_meV_per_atom": 32, "magnetic_order": "none"}, "notes_on_the_results": {"notes": ["Aligned by the mean electrostatic potential, HSE06's valence-band top lies 0.55 eV below r²SCAN's, and its conduction-band bottom 0.16 eV above r²SCAN's, whose gap is 0.93 eV with the supercell's settings. Unless it is said below, a deep level stays put while those edges move, so its depth changes by that edge's shift.", "The level (+1/−1) takes more than one electron at once, but there the charge 0 lies 0.00 eV higher, so near that a negative U isn't shown.", "At a charge of +1, it has 4 S at 2.25 to 2.31 Å, where Zn had 4 S at 2.32 to 2.37 Å. At a charge of −1, it has 4 S at 2.17 to 2.30 Å, where Zn had 4 S at 2.32 to 2.37 Å.", "These energies put the crystal 32 meV per atom above its competing phases of other formulas, so it is taken as level with them, which narrows the chemical potentials' range or fixes them.", "At a charge of −1 the defect can capture a hole from the valence-band top, which frees 0.91 eV. Its luminescence isn't settled, since with the atoms held the charge of 0 didn't stay on the defect, so these numbers are only for information. The atoms then move, by 3.3 amu^½ Å in mass-weighted distance, and give 0.26 eV to phonons, so the emission peaks at 0.65 eV. Of that relaxation, 0.02 eV is the correction for the cell's size, mostly for the ions' polarisation beyond it. The motion and its forces are only those within the cell. By the forces that set off that motion, the phonons' mean energy is 22 meV, and so the Huang–Rhys factor is 12. That makes the band 0.18 eV wide at half its height in the cold, and 0.28 eV at 300 K. The two states' parabolas cross 0.40 eV up, which is the classical barrier to capture without light. Any error in HSE06's gap passes into these energies. This capture is at the level (0/−1), 0.91 eV above the valence-band top and 0.73 eV below the conduction-band bottom. That isn't among the levels above, since the state at a charge of 0 misses being stable by 0.00 eV where it comes nearest. In that state, with one unpaired electron and 45% of the atoms' spin on one As and one S, it has 4 S at 2.20 to 2.30 Å, where Zn had 4 S at 2.32 to 2.37 Å."]}, "run_times": {"this_property": ["Our DFT code, r²SCAN single point (25 atoms, 3×3×3 k-mesh): 21 s on 4 vCPUs (AMD EPYC).", "Our DFT code, HSE06 single point with band energies (25 atoms, 28 k-points, bands at 2 k-points): 4.5 min on 16 vCPUs (AMD EPYC).", "Our DFT code, r²SCAN single point with band energies (25 atoms, 54 k-points, bands at 4 k-points): 17 s on 16 vCPUs (AMD EPYC).", "Our DFT code, r²SCAN DFPT Γ-point phonons, permittivity and Born charges with their ground state (25 atoms, 4×4×4 k-mesh, further k-points of its own for the field's response): 6.5 min on 16 vCPUs (AMD EPYC).", "pydefect, finite-size charge corrections, 11 runs: 2 to 3 s each on 4 vCPUs (AMD EPYC), summing to 23 s.", "Its runs, timed or not, include those on the perfect crystal, and any on an element, but not those behind its hull of competing phases."]}}